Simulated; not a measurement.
{"formula": "Mn2P3O10", "space_group": "P-1", "property": "band gap", "method": {"name": "HSE06, without phonons or spin–orbit coupling", "program": "dft", "known_error": "In our tests on 44 magnetic insulators of 3d metals, HSE06 missed the measured gap, mostly an edge of absorption, by 0.7 eV on average, and was usually too wide."}, "notes": ["The least direct gap is taken within one spin.", "HSE06's band edges were sought on its k-mesh, at points where the ground state's bands lie at or near their edges, and where its own levels pointed to a narrower gap. So a place that symmetry doesn't fix is usually taken from those bands, and is only rough.", "Excitations within a partly filled d shell can absorb light far below this gap.", "Coordinates of k are in the reciprocal axes of the conventional cell.", "The remaining notes are on the crystal's structure and ground state.", "r²SCAN+U can choose the wrong magnetic order, or give one to a crystal that really has none."], "structure": {"cell": {"a": 7.787, "b": 8.437, "c": 8.474, "alpha": 62.84, "beta": 70.95, "gamma": 72.26}, "sites": [["Mn", "2i", 0.0164, 0.2117, 0.2359], ["Mn", "2i", 0.4801, 0.741, 0.7995], ["P", "2i", 0.1887, 0.1017, 0.5668], ["P", "2i", 0.2262, 0.1051, 0.8895], ["P", "2i", 0.2949, 0.4064, 0.906], ["O", "2i", 0.0272, 0.181, 0.4743], ["O", "2i", 0.0733, 0.1194, 0.0496], ["O", "2i", 0.1268, 0.1743, 0.7272], ["O", "2i", 0.1332, 0.5369, 0.8329], ["O", "2i", 0.207, 0.8918, 0.6629], ["O", "2i", 0.2466, 0.3024, 0.1183], ["O", "2i", 0.3501, 0.2515, 0.8278], ["O", "2i", 0.3507, 0.9268, 0.9137], ["O", "2i", 0.3686, 0.1577, 0.4551], ["O", "2i", 0.4667, 0.4794, 0.8586]], "relaxed_in": "r²SCAN+U (U = 1.7 eV on Mn)", "starting_structure": "a calculated one from the Alexandria database"}, "values": {"band_gap_eV": 2.52, "gap_type": "indirect", "valence_top_at": "zone-boundary point k = (0, 0.5, 0.5)", "conduction_bottom_at": "near k = (−0.37, 0.22, 0.06)", "least_direct_gap_eV": 2.56, "least_direct_gap_at": "Γ", "sizes_of_the_largest_moments_within_atomic_spheres_μB": {"Mn": 4.12}}, "ground_state": {"method": "r²SCAN+U", "program": "dft", "energy_above_hull_meV_per_atom": 43, "band_gap_eV": 1.3, "magnetic_order": "ferromagnetic"}, "notes_on_the_results": {"notes": ["Both edges belong to the majority spin.", "The remaining notes are on the crystal's structure and ground state.", "The crystal's relaxation began in space group C2/c with 30 atoms in the primitive cell, and didn't keep that symmetry."]}, "run_times": {"this_property": ["HSE06 single point with band energies (30 atoms, 3×3×3 k-mesh, bands at 8 k-points, spin-polarised): 70 s on 32 vCPUs (AMD EPYC)."]}}